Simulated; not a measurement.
{"formula": "La2Rh3Si5", "space_group": "Ibam", "property": "orbital make-up of the electronic states", "method": {"name": "r²SCAN, with Löwdin's projections of the states", "program": "our DFT code", "known_error": "In our tests on 61 crystals, our DFT code and VASP agreed within 0.05 eV on a centre and 1 point on a share nine times in ten, but another choice of orbitals often changes a share by 10 to 60% of itself, and typically moves a centre by 0.1 eV, or by 0.3 for an early metal's d and 0.7 for a metal's p."}, "notes": ["Our DFT code projects the states on free atoms' orbitals, made orthogonal by Löwdin's method, and our own script averages over energy, so counts and shares are approximate.", "A shell's centre is the mean energy of the middle 80% of its filled states, over all its element's atoms, and its marks are the means around their 10% and 90% points. Its count includes its share of the bonds, so a formally empty shell has one too.", "Energies are from the Fermi level, and states are counted down to −12 eV, or −17 for La 5d and Si 3p. A shell may have gaps between its marks, so its centre is a mean and needn't be a level. Weight in a distant band can pull a mark far out, and the centre too.", "Densities of states are of both spins, and are converged to about 5%, except beside narrow peaks and in dips. Those at the Fermi level are averaged over about 0.1 eV, so beside a steep edge they take in its tail.", "The rest of the states lies in shells that aren't named, such as most elements' outer s, or in no orbital, as between the atoms. Most metals' empty p shells aren't projected on, so their neighbours' counts and shares take in part of that weight.", "The d shell of La is wide enough to take in part of the neighbours' states, so its weight in the filled states and at the Fermi level can be too high.", "The f shell of La is empty in the free atom, so its count is mixed in from other states, and its weight in the filled states and at the Fermi level depends much on the projection."], "values": {"filled_shells": {"La 5d": {"electrons_per_atom": 2.3, "centre_eV": -2.89, "lower_mark_eV": -8.1, "upper_mark_eV": -0.4}, "La 4f": {"electrons_per_atom": 0.2, "centre_eV": -2.11, "lower_mark_eV": -5.6, "upper_mark_eV": -0.3}, "Rh 4d": {"electrons_per_atom": 8.3, "centre_eV": -3.11, "lower_mark_eV": -5.2, "upper_mark_eV": -1.3}, "Si 3p": {"electrons_per_atom": 2.7, "centre_eV": -3.7, "lower_mark_eV": -8.4, "upper_mark_eV": -0.8}}, "states_at_the_fermi_level_per_eV_per_atom": 0.49, "mean_states_per_eV_per_atom_in_ranges_from_the_fermi_level": {"−1.5 to 0 eV": 0.5, "−0.3 to 0 eV": 0.47, "0 to 0.3 eV": 0.52, "0 to 1.5 eV": 0.31}, "shares_at_the_fermi_level_percent": {"Si 3p": 33, "Rh 4d": 32, "La 5d": 22, "La 4f": 3, "the rest": 10}, "states_at_the_fermi_level_per_eV_per_atom_of_its_element": {"La 5d": 0.53, "La 4f": 0.085, "Rh 4d": 0.52, "Si 3p": 0.32}}, "structure": {"cell": {"a": 10.027, "b": 11.903, "c": 5.866}, "sites": [["La", "8j", 0.2327, 0.3697, 0], ["Rh", "4a", 0, 0, 0.25], ["Rh", "8j", 0.1101, 0.6384, 0], ["Si", "4b", 0.5, 0, 0.25], ["Si", "8g", 0, 0.2261, 0.25], ["Si", "8j", 0.1492, 0.1075, 0]], "relaxed_in": "r²SCAN", "starting_structure": "a calculated one from the Materials Project"}, "ground_state": {"method": "r²SCAN", "program": "our DFT code", "energy_above_hull_meV_per_atom": 0, "magnetic_order": "none"}, "notes_on_the_results": {"notes": ["Within 1.5 eV of the Fermi level the density of states, per eV and atom and averaged over about 0.1 eV, is highest (0.67) at the lower end of that range. Within 1.5 eV of the Fermi level it is lowest (0.20) at +0.50 eV."]}, "run_times": {"this_property": ["Our DFT code, r²SCAN single point with density of states (20 atoms, 7×7×7 k-mesh, 13×13×13 k-mesh for the density of states): 95 s on 16 vCPUs (AMD EPYC)."]}}